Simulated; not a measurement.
{"formula": "NbH", "space_group": "Cccm", "property": "plasma frequency and Fermi velocity", "method": {"name": "r²SCAN", "program": "The DFT code and BoltzTraP2 26.3.1", "known_error": "In our tests on 28 metals, its plasma frequencies missed the measured ones by 13% in the median and were mostly too high, most of all in the magnets Fe and FeSn, at 1.7 and 2.6 times the measured."}, "notes": ["BoltzTraP2 interpolated the bands from 798 irreducible k-points. The sums over the Fermi surface are at 300 K, without spin–orbit coupling. The plasma frequency is Drude's, unscreened. All electrons are taken to have one mean free path λ, which isn't calculated. Correlations that make electrons heavier are left out."], "values": {"plasma_frequency_eV": 5.68, "rms_fermi_velocity_1e5_m_per_s": 7.2, "resistivity_times_mean_free_path_1e-16_ohm_m2": 11.6, "lowest_plasma_frequency_eV": 5.38, "highest_plasma_frequency_eV": 5.93, "resistivity_times_mean_free_path_along_best_axis_1e-16_ohm_m2": 10.7, "resistivity_times_mean_free_path_along_worst_axis_1e-16_ohm_m2": 12.7}, "structure": {"cell": {"a": 3.506, "b": 4.828, "c": 4.906}, "sites": [["Nb", "4e", 0.25, 0.25, 0], ["H", "4a", 0, 0, 0.25]], "relaxed_in": "r²SCAN", "starting_structure": "a calculated one from the Materials Cloud three-dimensional crystals database, as copied in the data set Massive Atomic Diversity"}, "ground_state": {"method": "r²SCAN", "program": "dft", "energy_above_hull_meV_per_atom": 0, "magnetic_order": "none"}, "notes_on_the_results": {"notes": ["The plasma frequency is 5.93 eV along b, 5.73 along c and 5.38 along a, with a root mean square of 5.68.", "The resistivity times λ is 10.7 × 10⁻¹⁶ Ω m² along b, 11.5 along c and 12.7 along a, with a harmonic mean of 11.6."]}, "run_times": {"this_property": ["r²SCAN single point with band energies, 3 runs (4 atoms, 968 k-points): from 7 s (bands at 320 k-points) to 10 s (bands at 798 k-points) on 4 vCPUs (AMD EPYC), summing to 25 s.", "BoltzTraP2, band interpolation and Boltzmann transport, 2 runs (4 atoms): 10 s (3 bands, 294 irreducible k-points) and 13 s (4 bands, 798 irreducible k-points) on 4 vCPUs (AMD EPYC).", "Together these used 3.2 vCPU-minutes."]}}